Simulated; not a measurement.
{"formula": "Na6CoBr8", "space_group": "R-3m", "property": "magnetic ground state among collinear orders", "method": {"name": "r²SCAN+U+rVV10 (U = 2.3 eV on Co)", "program": "dft", "known_error": "On oxides and halides with a U in our tests, it told rightly whether a magnet has a net moment or is an antiferromagnet in 158 of 184, missed measured ordered moments by 0.3 μB on average, and gave an order to 10 of 11 that really have none. Its competing phases and elements may have used any of our builds. Put on one zero, their energies agreed within 0.13 meV per atom in nine of ten, but about one magnetic run in fifty ended in another state."}, "notes": ["The moments are spins alone, and a site's is that within a sphere whose radius is about 0.4 of its atom's shortest bond.", "A label such as Br2 counts that element's sites, in the structure's order.", "In our tests on five chlorides and bromides, the gap in r²SCAN with a U was up to 1.5 eV too narrow.", "With a U, an order of the d orbitals can distort a crystal far more than it really does."], "caution": "Some of these results are doubtful; see the notes after them.", "values": {"magnetic_order": "antiferromagnetic", "kind_of_order_is_decided_in_this_method": true, "net_moment_μB_per_formula_unit": 0.0, "site_moments_μB": {"Co": [2.7, -2.7], "Br2": [0.03, -0.03]}, "list_of_orders": [{"order": "the ground state's order (spins opposed in 2/3 of the Co–Co pairs at 8.24 Å)", "energy_meV_per_magnetic_atom": -0.8}, {"order": "spins opposed in all of the Co–Co pairs at 8.24 Å", "energy_meV_per_magnetic_atom": -0.7}, {"order": "spins opposed in 1/3 of the Co–Co pairs at 8.24 Å", "energy_meV_per_magnetic_atom": -0.6}, {"order": "parallel spins", "energy_meV_per_magnetic_atom": 0}]}, "structure": {"cell": {"a": 8.27, "c": 20.154}, "sites": [["Na", "9d", 0.5, 0, 0.5], ["Na", "9e", 0.5, 0, 0], ["Co", "3a", 0, 0, 0], ["Br", "6c", 0, 0, 0.2499], ["Br", "18h", 0.1515, 0.8485, 0.0755]], "relaxed_in": "r²SCAN+U+rVV10 (U = 2.3 eV on Co)", "starting_structure": "a calculated one, made by putting other elements into a structure from the Materials Project or the Crystallography Open Database and relaxing it with the learned potential PET-OMat"}, "ground_state": {"method": "r²SCAN+U+rVV10", "program": "dft", "energy_above_hull_meV_per_atom": 14}, "notes_on_the_results": {"notes": ["By their coarse meshes of k-points, the list's energies can be several meV off.", "The crystal's structure is within 0.1 Å of space group Fm-3m.", "The crystal's relaxation began in space group Fm-3m with 15 atoms in the primitive cell, and didn't keep that symmetry.", "Spins are opposed in 2/3 of the Co–Co pairs at 8.24 Å and in 2/3 at 8.27 Å. The spins form alternating (1 −1 2) layers, 5.8 Å apart. In the usual cubic axes of the undistorted crystal, they are (100) layers. With its spins parallel, the net moment is 3.00 μB per formula unit, which counts the spin outside the spheres too. The spins lie 8.2 Å or more apart and hardly couple, so they would be paramagnetic at all but the lowest temperatures.", "This is the lowest state found from five collinear starts. The list's distances and energies, per Co, are from rougher runs with fewer k-points, on the structure relaxed from parallel spins. With the full k-points, and relaxed only where that promised a gain, this state lies 0.8 meV per Co below parallel spins. Relaxing this order promised next to no gain, so its structure is the one to which the parallel start relaxed. The list leaves out the state without moments, which lies at +2526.", "The electrons with a U may settle in several states, and this is the lowest that a search found in this cell. The orbitals with a U have less symmetry than the starting structure, and the atoms were free to follow. A run that starts from free atoms' orbitals, with high parallel spins, ends instead in a metal. That lies 82 meV per atom above the lowest state that a search of the orbitals finds, with both on a starting guess that a learned potential had relaxed and DFT hadn't."]}}